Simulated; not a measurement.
{"formula": "CdS", "space_group": "P6_3mc", "property": "point defect", "of": {"defect": "Y on Cd's site"}, "method": {"name": "HSE06 supercell at one k-point, with the atoms relaxed from where r²SCAN+rVV10 left them after a search in PBEsol, and corrected for its size, with r²SCAN+rVV10's changes of energy in a larger supercell of 96 atoms", "program": "VASP 6.6.1, with our DFT code for the band gap and the permittivities, and pydefect 0.10.1 for the correction", "known_error": "Twenty donors' levels were 0.13 eV from measured ones on average, but the eight deeper than 0.1 eV were 0.3 off and the worst 1.2; those tests had no larger supercell and no relaxation in the hybrid."}, "notes": ["Charges from +1 to −1 were calculated, in a supercell of 48 atoms whose images lie 10.7 Å apart. There, at one mean-value k-point, away from Γ, VASP relaxed eight defect structures with PBEsol, and then, with r²SCAN+rVV10, the best at each charge that the defect held. A relaxation stops, often at its first step in the second functional, once it is predicted to gain under 4 meV more in the first or 8 meV in the second, and that gain is counted. One that runs out of steps may have up to 50 meV left. The size correction (after Kumagai and Oba) uses a static permittivity of 8.5 to 9.1 by axis.", "A DX centre isn't ruled out, since the search has missed that deep state of charge −1 in other such donors. Only the nearest neighbours are listed, so longer bonds may be left out.", "A shallow level's depth isn't the hybrid's own, since the model takes its mass and permittivity from the study in r²SCAN.", "The remaining notes are on the crystal's structure and ground state.", "The gap in r²SCAN+rVV10 is typically 20 to 30% too narrow, by our tests."], "caution": "Some of these results are doubtful; see the notes after them.", "structure": {"cell": {"a": 4.145, "c": 6.733}, "sites": [["Cd", "2b", "1/3", "2/3", 0], ["S", "2b", "1/3", "2/3", 0.377]], "relaxed_in": "r²SCAN+rVV10", "starting_structure": "a measured one from the Crystallography Open Database"}, "values": {"host_band_gap_eV": 2.23, "stable_charges": [1, 0], "further_charges_may_be_stable": true, "transition_levels": [{"charges": "+1/0", "above_valence_band_eV": 2.2, "below_conduction_band_eV": 0.03, "kind": "shallow donor"}]}, "ground_state": {"method": "r²SCAN+rVV10", "program": "our DFT code", "energy_above_hull_meV_per_atom": 0, "magnetic_order": "none"}, "notes_on_the_results": {"notes": ["VASP then relaxed the perfect cell and two of the defect's structures in HSE06, on the same lattice but without dispersion forces. The perfect cell's atoms hardly moved. The valence-band top is the perfect cell's highest level, moved by r²SCAN's step from its k-point to the true top, and the gap of 2.2 eV is HSE06's by our DFT code.", "With r²SCAN+rVV10, VASP also relaxed the states that are stable or nearly so in a larger supercell, of 96 atoms whose images lie 13.5 Å apart, and corrected them likewise. That changed their energies by −0.01 eV at +1. HSE06 wasn't run in that cell, and its energies at those charges are given the same changes.", "As the Fermi level rises through the gap, the defect's charge goes from +1 to 0. (+1/0) is shallow: no deeper state of its electron was found, and a hydrogen-like model with a calculated band mass of 0.17 free-electron masses binds it by roughly 0.03 eV. No negative state was found to be stable in the gap.", "Counting from the valence-band top, the study from r²SCAN+rVV10's energies, in the same gap, has (+1/0) shallow, about 0.03 eV from the conduction-band bottom by a hydrogen-like model.", "At a charge of +1, it has 4 S at 2.60 Å, where Cd had 4 S at 2.53 Å.", "In HSE06 some of the charge is in a band at a charge of 0, so that state is left out.", "The defect's own relaxation in HSE06 gained 0.00 eV at +1.", "These further numbers aren't settled. A state at a charge of 0 isn't counted, since some of the charge is in a band. If it is counted, then by HSE06's own states, at +1 and 0, (+1/0) lies 0.66 eV inside the conduction band. The energy of so spread an electron depends on the cell. At its one k-point, the perfect crystal's lowest empty level lies 0.96 eV above the conduction-band bottom, and the electron gains up to 0.11 eV by exchange with itself."]}, "run_times": {"this_property": ["Our DFT code, r²SCAN single point, 2 runs (4 atoms): 6 s (144 k-points) and 8 s (486 k-points) on 4 vCPUs (AMD EPYC).", "Our DFT code, r²SCAN single point with band energies, 3 runs (4 atoms): from 5 s (144 k-points, bands at 3 k-points) to 6 s (245 k-points, bands at 4 k-points) on 4 vCPUs (AMD EPYC), summing to 17 s.", "Our DFT code, HSE06 single point (4 atoms, 144 k-points): 10 s on 16 vCPUs (AMD EPYC).", "Our DFT code, r²SCAN DFPT Γ-point phonons, permittivity and Born charges with their ground state (4 atoms, 196 k-points, 600-point k-mesh for the density and further k-points of its own for the field's response): 61 s on 4 vCPUs (AMD EPYC).", "pydefect, finite-size charge corrections, 9 runs: 2 s each on 4 vCPUs (Intel Xeon), summing to 18 s.", "Its runs, timed or not, include those on the perfect crystal, and the semilocal search for the defect's structures."]}}